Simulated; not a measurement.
{"formula": "Cs2PaF7", "space_group": "C2/c", "property": "relaxed structure and formation energy", "method": {"name": "r²SCAN", "program": "dft", "known_error": "On compounds of Pa to Cm in our tests, with or without rVV10, it missed over 50 measured formation enthalpies by 0.07 to 0.08 eV per atom and 147 volumes by 2.2% on average."}, "notes": ["A learned potential took the relaxation's first steps, and DFT finished it. No distortion of lower symmetry was looked for, except any that an order of spins or orbitals brings, so the crystal may be unstable against one.", "The values with spin–orbit coupling rest on a further run, with no atom moved. All the others leave it out. With Pa to Cm we haven't tested the coupling's effect on the formation energy against measurement, and it can differ much between functionals and between programs.", "The hull is built from a list of measured and predicted phases of these elements, in the same method. Most of those were relaxed by a learned potential and then loosely by DFT, which in a few left the potential's cell as it was.", "In our tests the cohesive energies of Th to Cm missed by up to 1 eV per atom.", "A label such as F1 counts that element's sites, in the structure's order.", "The formation energy is relative to bcc Cs, tetragonal Pa and F₂ molecules.", "Our list of phases has no other structure of this formula, so none was compared.", "Few compounds of Pa have been made, so a missing competing phase is likelier than usual.", "Protactinium has no stable isotope, so this crystal is radioactive.", "Where empty 5f levels set the gap, that in r²SCAN can be far narrower than a hybrid functional's, and we haven't tested it against measurement.", "With spin–orbit coupling a gap in r²SCAN is usually too narrow, so it needn't be nearer the real one than the gap without."], "values": {"formation_energy_eV_per_atom": -3.771, "energy_above_hull_meV_per_atom": 0, "cohesive_energy_eV_per_atom": 5.16, "band_gap_eV": 4.61, "gap_is_direct": true, "least_direct_gap_eV": 4.61, "density_g_per_cm3": 5.67, "volume_Å3_per_atom": 18.45, "magnetic_order": "none", "formation_energy_with_spin_orbit_eV_per_atom": -3.782, "band_gap_with_spin_orbit_eV": 4.34, "least_direct_gap_with_spin_orbit_eV": 4.34, "dimensions_of_bonding": 3, "is_polar": false, "nearest_neighbours_Å": {"Pa–F": 2.16, "Cs–F": 2.97}, "neighbours": {"Cs": "10 F at 2.97 to 3.37 Å [2 more F at 4.02 to 4.08 Å]", "Pa": "9 F (7 at 2.16 to 2.26 and 2 at 2.57 Å)", "F1": "1 Pa at 2.22 Å and 4 Cs (2 at 3.00 and 2 at 3.37 Å)", "F2": "2 Pa at 2.26 and 2.57 Å (119° apart) and 2 Cs at 2.97 and 3.36 Å", "F3": "1 Pa at 2.17 Å and 3 Cs (1 at 3.08, 1 at 3.18 and 1 at 3.21 Å)", "F4": "1 Pa at 2.16 Å and 3 Cs (1 at 3.02, 1 at 3.06 and 1 at 3.09 Å)"}, "lowest_mixture_of_other_formulas": [{"formula": "Cs3PaF8", "space_group": "C2/c", "share_of_atoms": 0.6, "formation_energy_eV_per_atom": -3.641, "structure_is_by_analogy": true}, {"formula": "CsPaF6", "space_group": "Cmme", "share_of_atoms": 0.4, "formation_energy_eV_per_atom": -3.902, "structure_is_from": "our own calculations"}], "energy_above_that_mixture_meV_per_atom": -25}, "measured": ["Measured at 100 K: a = 14.444 Å, b = 7.253 Å, c = 8.215 Å and β = 122.87° (Inorganic Chemistry, 2014; COD 4337363). The relaxed volume is 2.1% larger. In the measured cell, the relaxed fractional coordinates put every atom within 0.03 Å of its measured place.", "Measured: volume 18.07 Å³/atom (100 K, diffraction)."], "structure": {"cell": {"a": 14.459, "b": 7.305, "c": 8.3, "beta": 122.63}, "sites": [["Cs", "8f", 0.1703, 0.0122, 0.1197], ["Pa", "4e", 0, 0.4693, 0.25], ["F", "4e", 0, 0.1653, 0.25], ["F", "8f", 0.0688, 0.3778, 0.0752], ["F", "8f", 0.1052, 0.3002, 0.7882], ["F", "8f", 0.1626, 0.38, 0.4725]], "relaxed_in": "r²SCAN", "before_relaxation": {"source": "a measured one from the Crystallography Open Database", "space_group": "C2/c", "cell": {"a": 14.444, "b": 7.253, "c": 8.215, "beta": 122.87}, "sites": [["Cs", "8f", 0.1697, 0.0127, 0.1198], ["Pa", "4e", 0, 0.4729, 0.25], ["F", "4e", 0, 0.1682, 0.25], ["F", "8f", 0.0682, 0.3795, 0.0719], ["F", "8f", 0.1054, 0.2968, 0.7868], ["F", "8f", 0.1627, 0.3813, 0.4699]]}}, "notes_on_the_results": {"notes": ["Through its 9 F, Pa shares edges with 2 Pa. That count leaves out Cs.", "The relaxed crystal is itself among the listed phases, one from the Materials Project, and the Materials Project or the COD lists a sample in its space group.", "No moments survive from a start with parallel spins.", "The band gap is direct, at Γ. The conduction bands are as low at the zone-boundary point k = (0.5, 0.5, 0), to within 0.01 eV. Here k is in the reciprocal axes of the conventional cell."]}, "run_times": {"relaxation_and_ground_state": ["r²SCAN single point, 2 runs (20 atoms): 9 s (16 k-points) and 47 s (30 k-points, spin-polarised) on 4 vCPUs (AMD EPYC).", "r²SCAN single point (20 atoms, 120 k-points): 11 s on 16 vCPUs (AMD EPYC).", "r²SCAN relaxation (20 atoms, 30 k-points, 7 steps): 29 s on 16 vCPUs (AMD EPYC).", "r²SCAN single point with band energies, 2 runs (20 atoms, 30 k-points): 11 s (bands at 30 k-points) and 15 s (bands at 67 k-points) on 16 vCPUs (AMD EPYC).", "r²SCAN+SOC single point with band energies, 2 runs (20 atoms, 16 k-points): 48 s (bands at 11 k-points) and 7.1 min (with a search for the band edges over many further k-points) on 16 vCPUs (AMD EPYC).", "Together these used 2.5 vCPU-hours."]}}